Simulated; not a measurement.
{"formula": "Np2SnF11", "space_group": "Ibam", "property": "plasma frequency and Fermi velocity", "method": {"name": "r²SCAN+U (U = 1 eV on Np)", "program": "The DFT code and BoltzTraP2 26.3.1", "known_error": "In our tests on 28 metals, its plasma frequencies missed the measured ones by 13% in the median and were mostly too high, most of all in the magnets Fe and FeSn, at 1.7 and 2.6 times the measured."}, "notes": ["BoltzTraP2 interpolated the bands from 200 irreducible k-points. The sums over the Fermi surface are at 300 K, without spin–orbit coupling. The plasma frequency is Drude's, unscreened. All electrons are taken to have one mean free path λ, which isn't calculated. Correlations that make electrons heavier are left out.", "In reality an actinide's 5f bands are much changed by spin–orbit coupling and by correlation, which are left out, so these figures are only a rough guide wherever those bands reach the Fermi level.", "These figures depend on the U, and this method can leave a real Mott insulator metallic.", "These are the figures of the magnetic order that is given, and can change much with that order.", "The remaining notes are on the crystal's structure and ground state.", "The ground state's moments on neptunium are the spins alone, without the orbital moments that spin–orbit coupling brings. The real moments on neptunium, and their order, may be quite different, or they may vanish.", "r²SCAN+U can choose the wrong magnetic order, or give one to a crystal that really has none."], "caution": "Some of these results are doubtful; see the notes after them.", "structure": {"cell": {"a": 8.316, "b": 10.335, "c": 10.495}, "sites": [["Np", "8j", 0.1488, 0.3181, 0], ["Sn", "4a", 0, 0, 0.25], ["F", "4d", 0.5, 0, 0], ["F", "8j", 0.1264, 0.7095, 0], ["F", "16k", 0.0856, 0.1599, 0.1472], ["F", "16k", 0.1961, 0.0651, 0.3573]], "relaxed_in": "r²SCAN+U (U = 1 eV on Np)", "starting_structure": "a calculated one from the Alexandria database"}, "values": {"plasma_frequency_eV": 0.2, "rms_fermi_velocity_1e5_m_per_s": 0.27, "resistivity_times_mean_free_path_1e-16_ohm_m2": 380, "lowest_plasma_frequency_eV": 0.1, "highest_plasma_frequency_eV": 0.25, "resistivity_times_mean_free_path_along_best_axis_1e-16_ohm_m2": 261, "resistivity_times_mean_free_path_along_worst_axis_1e-16_ohm_m2": 955, "spin_polarisation_of_current_percent": 100}, "ground_state": {"method": "r²SCAN+U", "program": "dft", "energy_above_hull_meV_per_atom": 119, "magnetic_order": "ferromagnetic", "kind_of_order_is_decided_in_this_method": false}, "notes_on_the_results": {"notes": ["The plasma frequency is 0.25 eV along b, 0.22 along a and 0.10 along c, with a root mean square of 0.20.", "The resistivity times λ is 261 × 10⁻¹⁶ Ω m² along b, 332 along a and 955 along c, with a harmonic mean of 380.", "The mean plasma frequency is 0.20 eV for the majority spin and 0.00 eV for the minority spin, which add in squares. In these sums the two spins have 0.33 and 0.00 states per eV and atom. With one relaxation time, the current's spin polarisation is 100%, in favour of the majority spin.", "A plasma frequency under 0.2 eV may be mostly the k-mesh's noise.", "The remaining notes are on the crystal's structure and ground state.", "The magnetic order is undecided, since a further order might lie lower by a rougher run, and the search that included it couldn't be completed.", "The ground state's Fermi level lies less than 0.1 eV above a gap of about 0.7 eV, with 2 electrons between them for every 28 atoms, and about 0.2 eV below a gap of about 1.3 eV, with 2 holes between them for every 28 atoms.", "The crystal comes out as a metal with its U, which suits insulators: a U favours moments, and an order of charges or orbitals that would open a gap can be missed."]}, "run_times": {"this_property": ["r²SCAN+U single point with band energies, 5 runs (28 atoms, 6×6×6 k-mesh, spin-polarised): from 2.8 min (bands at 38 k-points) to 20 min (bands at 320 k-points) on 16 vCPUs, summing to 70 min.", "BoltzTraP2, band interpolation and Boltzmann transport, 3 runs (28 atoms, 4 bands): from 2 s (89 irreducible k-points) to 3 s (38 irreducible k-points) on 4 vCPUs (AMD EPYC), summing to 7 s.", "Together these used 19 vCPU-hours."]}}